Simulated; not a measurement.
{"series": "Knocking Cl, kicked with any ligands of its own, off bare Ge(100), with buckled dimers (p(2×2)), along the normal, after a modification (2 in the cell, or 1.6 per nm²)", "what_changes": "the modifier, and with it the site", "about": "These values are gathered from the members' own records, and the series may have further members that aren't given here. A pair of members is compared in the methods that have both. The methods disagree on it if two put it in opposite orders, each by more than any stated margin, and it's otherwise too close to tell if one is within that margin. Signs are counted likewise. A percentage is null where the mean size is within the margin. Agreement between methods doesn't show that they're right.", "quantities": [{"quantity": "the least kick that takes it off, in eV", "methods_and_checks": ["Molecular dynamics in r²SCAN in VASP, on few k-points, with each threshold found to within 3%. Where surfaces are compared, each has one site, chosen for its few bonds to the host, and beside a foreign atom if any is. It needn't be the easiest site. A group's atoms all get the same velocity, and the threshold for a recoil of just one of them could be quite different. A sample was searched again in other functionals. Three thresholds in r²SCAN were checked against electron-beam damage. A threshold's largest part is the energy to free an atom, which was checked by 24 elements' cohesive energies, without zero-point or spin–orbit terms. In r²SCAN those are a mean of 0.36 eV (6%) off, and the differences between elements 0.51 eV (25%), of which 94% have the right sign. The three thresholds meet the marks that were set beforehand, but those differences miss theirs, of 20%, so a comparison between elemental solids is rough."], "members": [{"member": "added Cl: Cl from atom 73, with 1 bond to Ge", "r²SCAN": 3.92}, {"member": "added HCl: Cl from atom 74, with 1 bond to Ge", "r²SCAN": 3.95, "PBEsol": 4.16, "RPBE": 3.63}]}, {"quantity": "the frozen removal energy, in eV", "methods_and_checks": ["In VASP, on few k-points. The energy to take the kicked atoms far away with every atom frozen, theirs and the slab's, as single points on the r²SCAN structure. The slab and the free atoms are each neutral, and each the lowest that a few starting spins led to. The other methods start from r²SCAN's electronic states, and only rVV10 has long-range dispersion. Nothing relaxes, so it's more than a desorption energy. It can't be measured."], "members": [{"member": "added Cl: Cl from atom 73, with 1 bond to Ge", "r²SCAN": 3.61, "r²SCAN+rVV10": 3.7, "PBEsol": 3.86, "RPBE": 3.38, "HSE06": 3.62}, {"member": "added HCl: Cl from atom 74, with 1 bond to Ge", "r²SCAN": 3.64, "r²SCAN+rVV10": 3.72, "PBEsol": 3.89, "RPBE": 3.42, "HSE06": 3.65}], "agreement": {"margin": 0.1, "all methods": {"on_each_member's_sign": {"agree": 2, "disagree": 0}, "on_each_pair's_order": {"agree": 0, "disagree": 0, "too_close_to_tell": 1}}, "r²SCAN+rVV10 against r²SCAN": {"on_each_member's_sign": {"agree": 2, "disagree": 0}, "on_each_pair's_order": {"agree": 0, "disagree": 0, "too_close_to_tell": 1}, "mean_difference": 0.085, "mean_absolute_difference_as_percent_of_the_mean_size": 2.3, "mean_absolute_difference_in_changes_between_members_as_percent_of_their_mean_size": null}, "PBEsol against r²SCAN": {"on_each_member's_sign": {"agree": 2, "disagree": 0}, "on_each_pair's_order": {"agree": 0, "disagree": 0, "too_close_to_tell": 1}, "mean_difference": 0.25, "mean_absolute_difference_as_percent_of_the_mean_size": 6.9, "mean_absolute_difference_in_changes_between_members_as_percent_of_their_mean_size": null}, "RPBE against r²SCAN": {"on_each_member's_sign": {"agree": 2, "disagree": 0}, "on_each_pair's_order": {"agree": 0, "disagree": 0, "too_close_to_tell": 1}, "mean_difference": -0.225, "mean_absolute_difference_as_percent_of_the_mean_size": 6.2, "mean_absolute_difference_in_changes_between_members_as_percent_of_their_mean_size": null}, "HSE06 against r²SCAN": {"on_each_member's_sign": {"agree": 2, "disagree": 0}, "on_each_pair's_order": {"agree": 0, "disagree": 0, "too_close_to_tell": 1}, "mean_difference": 0.01, "mean_absolute_difference_as_percent_of_the_mean_size": 0.3, "mean_absolute_difference_in_changes_between_members_as_percent_of_their_mean_size": null}}}]}